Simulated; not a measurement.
{"formula": "Li4PdIrO6", "space_group": "C2", "property": "refractive index and optical absorption", "method": {"name": "r²SCAN by independent particles, moved to HSE06's gap, without excitons, local fields, phonons or spin–orbit coupling", "program": "dft", "known_error": "In our test on PbTe, whose gap spin–orbit coupling nearly closes, this method falsely made it a solar cell of 28% efficiency."}, "notes": ["Spin–orbit coupling, which is left out, may change the gap and this spectrum.", "The onsets share the error of HSE06's gap. In our one test on a magnet of a 4d or 5d metal HSE06's gap was about 2 eV wider than the measured one, and in 44 magnetic insulators of 3d metals it missed by 0.7 eV on average.", "Coordinates of k are in the reciprocal axes of the conventional cell.", "The remaining notes are on the crystal's structure and ground state.", "The ground state's two gaps alone don't show whether spin–orbit coupling has inverted the bands.", "With spin–orbit coupling a gap in r²SCAN is usually too narrow, unless the bands are inverted, so it needn't be nearer the real one than the gap without.", "The magnetic orders were compared without spin–orbit coupling, which is strong on Ir, and can change which is lowest.", "r²SCAN can choose the wrong magnetic order, or give one to a crystal that really has none."], "caution": "Some of these results are doubtful; see the notes after them.", "structure": {"cell": {"a": 5.136, "b": 8.979, "c": 5.055, "beta": 109.64}, "sites": [["Li", "2a", 0, 0, 0], ["Li", "2a", 0, 0.3268, 0], ["Li", "2a", 0, 0.6493, 0], ["Li", "2b", 0, 0.156, 0.5], ["Pd", "2b", 0, 0.4915, 0.5], ["Ir", "2b", 0, 0.8239, 0.5], ["O", "4c", 0.2293, 0.6587, 0.7347], ["O", "4c", 0.2456, 0.8318, 0.269], ["O", "4c", 0.2492, 0.9856, 0.7352]], "relaxed_in": "r²SCAN", "starting_structure": "a calculated one from the Open Quantum Materials Database"}, "values": {"refractive_index_at_long_wavelengths": 2.6, "electronic_permittivity": 6.78, "refractive_index_at_589_nm": 2.4, "refractive_index_at_589_nm_by_polarisation": {"at 29° from a": 2.05, "nearly perpendicular to the ab plane": 2.26, "at 29° from b": 2.84}, "birefringence_at_long_wavelengths": 0.505, "birefringence_at_589_nm": 0.786, "abbe_number": null, "onset_of_direct_absorption_at_1_per_μm_eV": 1.52, "onset_above_band_gap_eV": 0.0, "onset_of_direct_absorption_at_10_per_μm_eV": 1.68, "direct_absorption_at_589_nm_per_μm": 1.1, "efficiency_of_an_ideal_solar_cell_0.5_μm_thick_by_direct_absorption_percent": 27.2}, "ground_state": {"method": "r²SCAN", "program": "dft", "energy_above_hull_meV_per_atom": 34, "magnetic_order": "ferromagnetic", "kind_of_order_is_decided_in_this_method": false}, "notes_on_the_results": {"notes": ["Spin–orbit coupling takes much of r²SCAN's gap, so this spectrum, which lacks it, may be far from the real one.", "Every transition is moved up by 1.22 eV, which makes the least direct gap 1.52 eV, as in HSE06. That is also its band gap.", "The transition across r²SCAN's least direct gap, at the zone-boundary point k = (0.5, 0.5, 0), is weak: its Kane energy 2|p|²/m is 0.07 eV, as a mean over polarisations. No transition at that point up to 3.0 eV higher has a mean Kane energy of 1 eV.", "The polarisations' onsets lie close together: their spread, from where one reaches 1 per μm to where all do, is 0.07 eV.", "Up to 9 eV, the mean ε₂, smoothed by 0.1 eV, has 5 peaks, of which the lowest in energy and the most prominent are 4.0 at 1.8 eV, 8.9 at 2.9 eV, 6.9 at 5.3 eV and 6.6 at 7.8 eV.", "Light of 589 nm lies above the direct gap, so the index there is the real part of a complex one, which we haven't tested and which can change fast with the wavelength. The mean index rises by 0.6689 from 656 to 486 nm, for an Abbe number of 2.1, which doesn't count, since the crystal absorbs at or near those wavelengths.", "Sunlight (AM1.5G) offers 28.3 mA/cm² above the band gap of 1.52 eV, of which a film 500 nm thick on a mirror, with no reflection at its front, absorbs 24.2. With only the radiative loss of a perfect absorber with that gap, a film's efficiency would be 27.2%. That is as uncertain as the absorption near the edge.", "The shift exceeds the gap that it corrects, so the strength of the absorption near the edge is uncertain. Where that absorption is strong, the index is uncertain too, even at long wavelengths. In a magnet one shift for all transitions is crude, and those within an ion's own shell, which colour many such crystals, are missing. Its magnetic order, with its orbitals, has less symmetry than the given structure, and so adds to any difference between polarisations. Domains, or warmth, would average that part out. If p, d or f levels of Ir form a band edge, spin–orbit coupling mixes them, which can brighten a weak or forbidden transition, though not one that parity forbids.", "HSE06 can hold up moments and open a false gap in a compound of a 4d or 5d metal that is really a metal, as many ruthenates and molybdates are.", "The remaining notes are on the crystal's structure and ground state.", "The magnetic order is undecided, since the lowest states are too close to rank with confidence.", "The gap depends on the order: in r²SCAN and on the same k-points, another state, with opposed spins and no net moment, has a gap that is 0.09 eV wider.", "A distortion to a lower symmetry strains the crystal by up to 1.0% and shifts atoms by up to 0.07 Å, which is averaged out in the structure that is given.", "Without a U, the gap in r²SCAN of a compound with moments on an open d shell can be several times too narrow."]}, "run_times": {"this_property": ["HSE06 single point with band energies (12 atoms, 4×4×4 k-mesh, bands at 5 k-points, spin-polarised): 53 s on 16 vCPUs (Intel Xeon).", "r²SCAN single point with independent-particle optics (12 atoms, 392 k-points, 81 bands, k·p interpolation between the k-points, spin-polarised): 67 s on 16 vCPUs (Intel Xeon).", "r²SCAN single point with independent-particle optics (12 atoms, 392 k-points, 1 k-point for the optics, 24 empty bands, spin-polarised): 63 s on 16 vCPUs (Intel Xeon).", "Together these used 49 vCPU-minutes."]}}